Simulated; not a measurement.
{"formula": "LiCoTiSe3", "space_group": "P2_1/m", "property": "relaxed structure and formation energy", "method": {"name": "r²SCAN", "program": "dft", "known_error": "On compounds other than oxides and halides in our tests, it missed measured formation enthalpies by 0.06 eV per atom and volumes by 1.6% on average. Its competing phases and elements may have used any of our builds. Put on one zero, their energies agreed within 0.13 meV per atom in nine of ten, but about one magnetic run in fifty ended in another state."}, "notes": ["The hull is built from a list of measured and predicted phases of these elements, in the same method. Most of those were relaxed by a learned potential and then loosely by DFT, which in a few left the potential's cell as it was.", "In our tests the cohesive energies of 22 transition metals missed by 0.4 eV per atom on average, and a compound carries its elements' errors in proportion.", "A label such as Se1 counts that element's sites, in the structure's order.", "Our list of phases has no other structure of this formula, so none was compared.", "Its gap is called direct or indirect in the zone of the magnetic cell, which is twice as large as the crystal's primitive cell and folds its bands.", "r²SCAN's large moments can open a gap in a chalcogenide or pnictide of Fe, Co or Ni that is really a metal, as FeSe is, though a real gap may also be over twice as wide.", "r²SCAN can choose the wrong magnetic order, or give one to a crystal that really has none.", "r²SCAN puts the magnetic metals Cr, Fe and Co too low in energy beside many of their compounds, so this crystal's energy above the hull may be too high."], "caution": "Some of these results are doubtful; see the notes after them.", "structure": {"cell": {"a": 7.515, "b": 3.65, "c": 9.734, "beta": 110.46}, "sites": [["Li", "2e", 0.2083, 0.25, 0.1539], ["Co", "2e", 0.0729, 0.25, 0.6075], ["Ti", "2e", 0.7015, 0.25, 0.1722], ["Se", "2e", 0.063, 0.25, 0.847], ["Se", "2e", 0.562, 0.25, 0.8749], ["Se", "2e", 0.7456, 0.25, 0.4387]], "relaxed_in": "r²SCAN", "before_relaxation": {"source": "a calculated one from the Alexandria database", "space_group": "P2_1/m", "cell": {"a": 7.399, "b": 3.561, "c": 9.088, "beta": 106.95}, "sites": [["Li", "2e", 0.2217, 0.25, 0.2482], ["Co", "2e", 0.0843, 0.25, 0.5962], ["Ti", "2e", 0.6937, 0.25, 0.1779], ["Se", "2e", 0.0745, 0.25, 0.8537], ["Se", "2e", 0.5745, 0.25, 0.864], ["Se", "2e", 0.7455, 0.25, 0.4701]]}}, "values": {"formation_energy_eV_per_atom": -1.027, "energy_above_hull_meV_per_atom": 35, "cohesive_energy_eV_per_atom": 4.12, "band_gap_eV": 0.25, "gap_is_direct": false, "least_direct_gap_eV": 0.39, "density_g_per_cm3": 4.66, "volume_Å3_per_atom": 20.84, "magnetic_order": "antiferromagnetic", "kind_of_order_is_decided_in_this_method": true, "net_moment_μB_per_formula_unit": 0.0, "dimensions_of_bonding": 3, "is_polar": false, "nearest_neighbours_Å": {"Co–Se": 2.36, "Ti–Se": 2.5, "Li–Se": 2.59}, "neighbours": {"Li": "5 Se (2 at 2.59, 2 at 2.73 and 1 at 2.80 Å) [LiSe₅ square pyramid]", "Co": "4 Se (1 at 2.36, 2 at 2.41 and 1 at 2.43 Å), 2 Co at 2.70 Å and 2 Ti at 2.87 Å [CoSe₄ tetrahedron, angles 98 to 114°]", "Ti": "6 Se at 2.50 to 2.71 Å and 2 Co at 2.87 Å [TiSe₆ octahedron, angles 80 to 103°]", "Se1": "1 Co at 2.36 Å, 2 Ti at 2.59 Å and 3 Li (2 at 2.73 and 1 at 2.80 Å)", "Se2": "2 Li at 2.59 Å and 3 Ti (2 at 2.61 and 1 at 2.71 Å)", "Se3": "3 Co (2 at 2.41 and 1 at 2.43 Å) and 1 Ti at 2.50 Å"}, "shortest_distances_of_other_pairs_Å": {"Li–Ti": 3.65, "Li–Li": 3.65, "Ti–Ti": 3.65}, "lowest_mixture_of_other_formulas": [{"formula": "LiTi4Se8", "space_group": "C2/m", "share_of_atoms": 0.542, "formation_energy_eV_per_atom": -1.351, "structure_is_from": "Alexandria"}, {"formula": "CoSe", "space_group": "F-43m", "share_of_atoms": 0.208, "formation_energy_eV_per_atom": -0.304, "structure_is_by_analogy": true}, {"formula": "Li2Se", "space_group": "Fm-3m", "share_of_atoms": 0.188, "formation_energy_eV_per_atom": -1.429, "structure_is_from": "the Materials Project"}, {"formula": "Co", "share_of_atoms": 0.062}], "energy_above_that_mixture_meV_per_atom": 35}, "notes_on_the_results": {"notes": ["DFT reaches this structure both by itself and after a learned potential has taken the relaxation's first steps. No distortion of lower symmetry was looked for, except any that an order of spins or orbitals brings, so the crystal may be unstable against one.", "The crystal's relaxation moved far from the starting structure.", "Through its 5 Se, Li shares edges with 4 Li and 4 Ti, and corners with 3 Co and 4 Ti. Through its 4 Se, Co shares edges with 2 Co and 2 Ti, and corners with 3 Li, 2 Co (Co–Se–Co 98°) and 1 Ti. Through its 6 Se, Ti shares edges with 4 Li, 2 Co and 4 Ti, and corners with 4 Li and 1 Co.", "The formation energy is relative to bcc Li, ferromagnetic fcc Co (lower in r²SCAN than its usual form), ω-Ti (lower in r²SCAN than its usual form) and trigonal Se."]}, "run_times": {"relaxation_and_ground_state": ["The learned potential PET-OMat, first guess at the structure, which DFT may not use (12 atoms): 7 s on 4 vCPUs (Intel Xeon).", "r²SCAN single point, 3 runs (12 atoms): from 17 s (140 k-points, light settings) to 26 s (48 k-points, spin-polarised) on 4 vCPUs (Intel Xeon), summing to 67 s.", "r²SCAN single point, 34 runs (spin-polarised): from 5 s (12 atoms, 150 k-points, light settings) to 1.9 min (24 atoms, 96 k-points) on 16 vCPUs, summing to 15 min.", "r²SCAN relaxation, 13 runs (spin-polarised): from 8 s (12 atoms, 72 k-points, 2 steps) to 4.8 min (48 atoms, 24 k-points, 12 steps) on 16 vCPUs, summing to 16 min.", "r²SCAN single point, 3 runs (spin-polarised): from 20 s (12 atoms, 140 k-points, light settings) to 4.3 min (24 atoms, 210 k-points) on 16 vCPUs, summing to 5.3 min.", "r²SCAN relaxation, 2 runs (24 atoms, spin-polarised): 9.7 min (84 k-points, 6 steps) and 15 min (36 k-points, 20 steps) on 16 vCPUs (Intel Xeon).", "r²SCAN single point with band energies, 2 runs (24 atoms, 96 k-points, spin-polarised): 83 s (bands at 47 k-points) and 96 s (bands at 109 k-points) on 16 vCPUs (Intel Xeon).", "Together these used 17 vCPU-hours."]}}